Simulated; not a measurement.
{"formula": "BaScSb", "space_group": "I4/mmm", "property": "magnetic ground state among collinear orders", "method": {"name": "r²SCAN+rVV10", "program": "dft", "known_error": "On metals with no moment on V to Ni or in an f shell in our tests, it told rightly whether a magnet has a net moment or is an antiferromagnet in 4 of 7, gave moments to 7 of 18 that have no magnetic order, and made weak magnets' moments several times too large. Its competing phases and elements may have used any of our builds. Put on one zero, their energies agreed within 0.13 meV per atom in nine of ten, but about one magnetic run in fifty ended in another state."}, "notes": ["The moments are spins alone, and a site's is that within a sphere whose radius is about 0.4 of its atom's shortest bond.", "The values with spin–orbit coupling rest on a further run, with no atom moved and the spins started along c. All the others leave it out.", "The polarisation is averaged over about 0.1 eV.", "r²SCAN+rVV10 can give a metal moments that are too large, or that the real one lacks, and can choose the wrong order."], "caution": "Some of these results are doubtful; see the notes after them.", "values": {"magnetic_order": "ferromagnetic", "kind_of_order_is_decided_in_this_method": true, "net_moment_μB_per_formula_unit": 0.91, "magnetisation_T": 0.11, "site_moments_μB": {"Ba": 0.07, "Sc": 0.48, "Sb": -0.03}, "spin_polarisation_at_fermi_level_percent": 67, "with_spin_orbit": {"sizes_of_spin_moments_μB": {"Sc": 0.49}, "net_spin_moment_μB_per_formula_unit": 0.88}, "without_it_on_the_same_k_points": {"sizes_of_spin_moments_μB": {"Sc": 0.49}, "net_spin_moment_μB_per_formula_unit": 0.88}, "list_of_orders": [{"order": "parallel spins", "energy_meV_per_magnetic_atom": 0}, {"order": "spins opposed in none of the Sc–Sc pairs at 3.34 Å and all at 8.79 Å", "energy_meV_per_magnetic_atom": 9.6}, {"order": "spins opposed in 1/4 of the Sc–Sc pairs at 3.34 Å and none at 8.79 Å", "energy_meV_per_magnetic_atom": 29}, {"order": "spins opposed in half of the Sc–Sc pairs at 3.34 Å and half at 8.79 Å (0.4 μB on Sc)", "energy_meV_per_magnetic_atom": 54}]}, "structure": {"cell": {"a": 4.721, "c": 17.571}, "sites": [["Ba", "4e", 0, 0, 0.1748], ["Sc", "4c", 0, 0.5, 0], ["Sb", "4e", 0, 0, 0.387]], "relaxed_in": "r²SCAN+rVV10", "starting_structure": "a calculated one from the Alexandria database"}, "ground_state": {"method": "r²SCAN+rVV10", "program": "dft", "energy_above_hull_meV_per_atom": 52}, "notes_on_the_results": {"notes": ["By their coarse meshes of k-points, the list's energies can be several meV off.", "This is the lowest state found from ten collinear starts. The list's distances and energies, per Sc, are from rougher runs with fewer k-points, on the structure relaxed from parallel spins. With the full k-points, and relaxed only where that promised a gain, the best other state lies 9.1 meV per Sc higher. The list leaves out further states, from +59 up."]}}